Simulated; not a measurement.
{"formula": "Hf3ZrO8", "space_group": "P1", "property": "core-level shift in X-ray photoemission", "of": {"line": "Hf 4f", "reference": "hafnium, in space group 194"}, "method": {"name": "r²SCAN without spin–orbit coupling, with a core electron taken out of one atom in a supercell of 48 atoms, and the valence electrons relaxed (ΔSCF). Our own script subtracts the reference crystal's result", "program": "VASP 6.6.1, with our DFT code and pydefect 0.10.1 for a charged supercell's images", "known_error": "In our tests on 16 lines of oxides with a gap, 11 shifts were 0.4 to 1.5 eV above the measured ones, by 1.1 on average, and the others, which were Ti's and those of the narrow-gap Bi₂O₂Se, were up to 0.8 below them."}, "notes": ["The hole leaves the supercell charged. The screening part includes a correction of +0.53 eV for its periodic images, with the electrons' permittivity of 4.7 to 4.9 that our DFT code gives in r²SCAN.", "Counted from the valence band's top, as the known error's measurements of such crystals are too, a shift tells as much of that top as of the atom's charge. Counted from the Fermi level, as most spectra are, the line would lie higher by up to that top's real distance from the conduction band. The top is r²SCAN's, whose error differs between kinds of state, so a small shift between two crystals with unlike tops may be the functional's.", "The sites of Hf are numbered as the structure lists them, and a value without a site is the mean over its atoms.", "A positive shift is a higher binding energy than the reference's. The initial-state part is from the level's depth in the ground state, and the screening part is positive where the hole is screened less well than in the reference. Satellites, vibrations and surfaces are left out.", "The level's depth is from the crystal's own cell, and the screening part from two runs of the supercell with the same settings, with the hole and without. There the hole's atom is a species of its own, and the others may have softer PAW files.", "The reference was calculated at its measured structure.", "The remaining notes are on the crystal's structure and ground state.", "The gap in r²SCAN is typically 20 to 30% too narrow, by our tests."], "values": {"binding_energy_from_the_valence_band_top_eV": 14.35, "binding_energy_shift_eV": 0.15, "initial_state_part_eV": -1.76, "screening_part_eV": 1.91, "binding_energy_from_the_valence_band_top_by_site_eV": {"Hf1": 14.35, "Hf2": 14.35, "Hf3": 14.34}, "binding_energy_shift_by_site_eV": {"Hf1": 0.15, "Hf2": 0.15, "Hf3": 0.14}, "initial_state_part_by_site_eV": {"Hf1": -1.75, "Hf2": -1.76, "Hf3": -1.76}, "screening_part_by_site_eV": {"Hf1": 1.91, "Hf2": 1.9, "Hf3": 1.91}, "counted_from": "the valence band's top", "reference_counted_from": "the Fermi level"}, "structure": {"cell": {"a": 5.041, "b": 5.069, "c": 5.256, "alpha": 90.09, "beta": 90.01, "gamma": 90.15}, "sites": [["Hf", "1a", 0, 0, 0], ["Hf", "1a", 0, 0.5007, 0.4353], ["Hf", "1a", 0.5346, 0.5004, 0.9356], ["Zr", "1a", 0.5329, 0.0008, 0.4989], ["O", "1a", 0.1954, 0.1417, 0.3358], ["O", "1a", 0.2008, 0.6429, 0.1035], ["O", "1a", 0.3369, 0.1406, 0.8374], ["O", "1a", 0.3373, 0.6371, 0.6027], ["O", "1a", 0.7301, 0.2514, 0.1981], ["O", "1a", 0.7312, 0.7498, 0.2353], ["O", "1a", 0.8069, 0.2504, 0.7001], ["O", "1a", 0.8076, 0.7491, 0.7367]], "relaxed_in": "r²SCAN", "starting_structure": "an ordered model of a disordered alloy, made by putting other elements into a structure from the Materials Project or the Crystallography Open Database and relaxing it with the learned potential PET-OMat"}, "ground_state": {"method": "r²SCAN", "program": "our DFT code", "energy_above_hull_meV_per_atom": 20, "magnetic_order": "none"}, "run_times": {"this_property": ["Our DFT code, r²SCAN DFPT permittivity and Born charges with their ground state (12 atoms, 90 k-points, further k-points of its own for the field's response): 11 s on 16 vCPUs (AMD EPYC).", "pydefect, image-charge correction: 2 s on 4 vCPUs (Intel Xeon).", "Its runs, timed or not, include those on its reference."]}}